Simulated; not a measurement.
{"formula": "RuSi4P4", "space_group": "P1", "property": "surface energy and band edges", "of": {"face": "(1 0 1)", "terminations": ["P, with P at 0.64 Å and Si at 0.88 Å beneath it as cut", "Si, with P at 0.60 Å beneath it as cut"]}, "method": {"name": "r²SCAN on a slab, with HSE06 for the band edges that are marked so", "program": "dft", "known_error": "In our tests on ten faces, ionisation energies were on average 0.4 eV off in HSE06 and 0.8 in r²SCAN, and up to 1.1 and 1.7 too low (MgO), and seven faces' affinities 0.3 and 0.4 eV off on average, and up to 0.9 and 1.2; the surface energy is untested."}, "notes": ["The band edges given are the crystal's own.", "Broken Si–P bonds may be left dangling, and a face that rebonds can have a far lower energy and other band edges.", "The surface stress is rough: in our test on one face of a metal, it went from 0.8 to 1.9 N/m with the mesh and the thickness.", "The cut breaks 11.4 Si–P (2.30 to 2.32 Å) and 2.8 Ru–P (2.41 Å) bonds per nm², for the two new faces together.", "The slab's two sides differ, so its energy and stress are their means, and any pair of numbers is in the order of the terminations.", "The slab is bare and stoichiometric. A learned potential (PET-OMat) chose its cut and starting positions, from which r²SCAN relaxed it, with its middle held. A reconstruction may have been missed.", "The remaining notes are on the crystal's structure and ground state.", "The gap in r²SCAN is typically 20 to 30% too narrow, by our tests."], "caution": "Some of these results are doubtful; see the notes after them.", "values": {"mean_surface_energy_J_per_m2": 1.55, "ionisation_energy_eV": [5.61, 5.42], "electron_affinity_eV": [3.96, 3.76], "ionisation_energy_hse06_eV": [5.9, 5.87], "electron_affinity_hse06_eV": [3.66, 3.63], "work_function_eV": [4.95, 4.76], "mean_tensile_surface_stress_averaged_over_directions_N_per_m": 2.1, "outer_atoms_move_out_from_slab_middle_A": [{"P": -0.24}, {"Si": -0.51}]}, "structure": {"cell": {"a": 4.952, "b": 5.652, "c": 6.181, "alpha": 85.5, "beta": 68.24, "gamma": 70.65}, "sites": [["Ru", "1a", 0, 0, 0], ["Si", "1a", 0.2375, 0.3455, 0.4333], ["Si", "1a", 0.3599, 0.5967, 0.8812], ["Si", "1a", 0.6713, 0.777, 0.2267], ["Si", "1a", 0.845, 0.974, 0.6902], ["P", "1a", 0.1609, 0.0181, 0.3199], ["P", "1a", 0.3425, 0.2297, 0.7592], ["P", "1a", 0.6209, 0.4132, 0.1237], ["P", "1a", 0.7677, 0.6447, 0.5643]], "relaxed_in": "r²SCAN", "starting_structure": "a calculated one from the Materials Project", "slab": {"atoms": 45, "thickness_A": 21.5, "surface_cell": {"a": 5.65, "b": 6.33, "gamma": 100.5}}}, "ground_state": {"method": "r²SCAN", "program": "dft", "energy_above_hull_meV_per_atom": 0, "magnetic_order": "none"}, "notes_on_the_results": {"notes": ["Relaxing forms new P–P bonds of 2.44 Å.", "The slab has no gap, because its faces have states of their own or charge passes between them. Moments or a larger reconstruction could open a gap and lower the energy.", "The band edges in HSE06 rest on its gap for the crystal, of 2.24 eV. In our tests on eight semiconductors of Ru or Ir, HSE06's gaps were 0.3 eV wider than measured on average, and r²SCAN's were the nearer in six.", "HSE06 was run on a mesh that is coarse for a slab with no gap, so its band edges are less sure.", "Another cut of this face gives 1.48 J/m², as the mean of its two sides.", "Another cut of this face gives 1.47 J/m², as the mean of its two sides."]}, "run_times": {"this_property": ["The learned potential PET-OMat, first guess at the structure, which DFT may not use (9 atoms): 14 s on 4 vCPUs (AMD EPYC).", "The learned potential PET-OMat, screening and relaxations of candidate slabs, 6 runs (at most 128 atoms): from 60 s (1 face) to 5.1 min (16 faces) on 16 vCPUs (AMD EPYC), summing to 11 min.", "r²SCAN single point, 45 runs: from 7 s (18 atoms, 60 k-points) to 4.2 min (90 atoms, 50 k-points, cell with vacuum) on 16 vCPUs (AMD EPYC), summing to 61 min.", "r²SCAN single point, 10 runs: from 10 s (9 atoms, 108 k-points) to 19 s (18 atoms, 48 k-points) on 4 vCPUs (AMD EPYC), summing to 2.3 min.", "r²SCAN relaxation in a fixed cell, 9 runs (cell with vacuum): from 18 s (27 atoms, 9 k-points, 10 steps) to 3.2 min (90 atoms, 21 k-points, 9 steps) on 16 vCPUs (AMD EPYC), summing to 13 min.", "HSE06 single point with band energies (9 atoms, 75 k-points, bands at 9 k-points): 15 s on 16 vCPUs (AMD EPYC).", "r²SCAN single point with band energies, 2 runs (9 atoms, bands at 1 k-point): 7 s (60 k-points) and 8 s (75 k-points) on 4 vCPUs (AMD EPYC).", "r²SCAN single point with band energies (90 atoms, 50 k-points, bands at 22 k-points, cell with vacuum): 5.4 min on 16 vCPUs (AMD EPYC).", "HSE06 single point, 3 runs (cell with vacuum): from 9.2 min (27 atoms, 16 k-points) to 35 min (54 atoms, 8 k-points) on 16 vCPUs (AMD EPYC), summing to 70 min.", "Together these used 43 vCPU-hours.", "These runs were for 12 cuts of its faces together."]}}